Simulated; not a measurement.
{"formula": "MgZn2", "space_group": "P6_3/mmc", "property": "phonon spectrum", "method": {"name": "harmonic phonons by finite displacements in r²SCAN", "program": "The DFT code for the forces and phonopy 4.13 for the interpolation, with our own scripts for the force constants and sums", "known_error": "In our tests on crystals that r²SCAN makes metals without moments, the entropy at 298 K was typically 2% from the measured one and at worst 13% too low (13 crystals), the highest optical frequency at Γ, without any longitudinal shift, typically 4% and at worst 14% (14), and the zone's boundary wasn't tested."}, "notes": ["The force constants are from frozen waves at 8 distinct wavevectors, on a superlattice that is at least 16 Å across.", "The electrons are smeared by 0.15 eV, which weakens any anomaly that comes from the Fermi surface.", "The sums over the modes are given whether or not the crystal survives to each temperature, and leave out anharmonicity, thermal expansion and the electrons' part.", "The k-points can move a metal's low modes far: in our tests a denser mesh raised one by half in one metal, and made a large imaginary one real in another.", "An instability that the Fermi surface causes between the calculated wavevectors could be missed, as could a weak one to a uniform strain.", "The Debye temperature is that of a Debye spectrum with the same mean frequency, and can lie far from the usual one, which rests on the sound waves.", "The dispersion's lines are in the reciprocal axes of the conventional cell, and run from Γ up to the wave that doubles the primitive cell. A point with * is interpolated, which is least sure for the lowest branches, and can make a real mode imaginary."], "structure": {"cell": {"a": 5.131, "c": 8.426}, "sites": [["Mg", "4f", "1/3", "2/3", 0.0625], ["Zn", "2a", 0, 0, 0], ["Zn", "6h", 0.8307, 0.6614, 0.25]], "relaxed_in": "r²SCAN", "starting_structure": "a calculated one from the Materials Project"}, "values": {"has_imaginary_modes": false, "highest_frequency_cm-1": 269, "optical_frequencies_at_gamma_cm-1": [80, 80, 86, 89, 92, 92, 112, 112, 122, 122, 134, 134, 141, 166, 166, 166, 173, 173, 174, 178, 180, 180, 196, 196, 220, 221, 223, 224, 224, 237, 237, 257, 269], "frequencies_at_zone_boundary_cm-1": {"A": [51, 51, 51, 51, 88, 88, 94, 94, 101, 101, 101, 101, 133, 133, 133, 133, 166, 166, 166, 166, 169, 169, 189, 189, 189, 189, 193, 193, 226, 226, 231, 231, 231, 231, 265, 265], "M": [60, 70, 84, 84, 91, 102, 102, 109, 110, 113, 118, 125, 129, 131, 144, 144, 149, 154, 155, 159, 160, 170, 172, 178, 182, 195, 201, 207, 219, 223, 225, 230, 235, 241, 242, 246], "L": [77, 77, 91, 91, 99, 99, 99, 99, 110, 110, 125, 125, 129, 129, 143, 143, 152, 152, 157, 157, 166, 166, 169, 169, 188, 188, 206, 206, 217, 217, 232, 232, 239, 239, 241, 241]}, "dispersion_cm-1": {"(ζ, 0, 0)": {"ζ = 0": [0, 0, 0, 80, 80, 86, 89, 92, 92, 112, 112, 122, 122, 134, 134, 141, 166, 166, 166, 173, 173, 174, 178, 180, 180, 196, 196, 220, 221, 223, 224, 224, 237, 237, 257, 269], "ζ = 1/4*": [44, 50, 86, 86, 87, 91, 92, 94, 100, 108, 110, 123, 124, 127, 138, 149, 159, 160, 164, 167, 170, 170, 171, 179, 185, 190, 191, 216, 217, 223, 229, 230, 236, 239, 248, 258], "ζ = 1/2": [60, 70, 84, 84, 91, 102, 102, 109, 110, 113, 118, 125, 129, 131, 144, 144, 149, 154, 155, 159, 160, 170, 172, 178, 182, 195, 201, 207, 219, 223, 225, 230, 235, 241, 242, 246]}, "(ζ, ζ, 0)": {"ζ = 0": [0, 0, 0, 80, 80, 86, 89, 92, 92, 112, 112, 122, 122, 134, 134, 141, 166, 166, 166, 173, 173, 174, 178, 180, 180, 196, 196, 220, 221, 223, 224, 224, 237, 237, 257, 269], "ζ = 1/3": [66, 85, 85, 87, 95, 95, 103, 103, 105, 106, 106, 133, 136, 136, 139, 139, 147, 147, 147, 161, 162, 162, 169, 195, 195, 200, 211, 211, 215, 217, 217, 235, 235, 235, 236, 238], "ζ = 1/2": [60, 70, 84, 84, 91, 102, 102, 109, 110, 113, 118, 125, 129, 131, 144, 144, 149, 154, 155, 159, 160, 170, 172, 178, 182, 195, 201, 207, 219, 223, 225, 230, 235, 241, 242, 246]}, "(0, 0, ζ)": {"ζ = 0": [0, 0, 0, 80, 80, 86, 89, 92, 92, 112, 112, 122, 122, 134, 134, 141, 166, 166, 166, 173, 173, 174, 178, 180, 180, 196, 196, 220, 221, 223, 224, 224, 237, 237, 257, 269], "ζ = 1/4*": [27, 27, 49, 70, 70, 87, 89, 96, 96, 107, 107, 127, 127, 128, 134, 134, 165, 165, 167, 169, 169, 174, 180, 184, 184, 194, 194, 209, 224, 226, 226, 226, 236, 236, 260, 268], "ζ = 1/2": [51, 51, 51, 51, 88, 88, 94, 94, 101, 101, 101, 101, 133, 133, 133, 133, 166, 166, 166, 166, 169, 169, 189, 189, 189, 189, 193, 193, 226, 226, 231, 231, 231, 231, 265, 265]}}, "density_of_states": {"bin_width_cm-1": 20, "percent_of_modes": [0, 0, 1, 5, 14, 10, 12, 10, 14, 8, 7, 15, 4, 0]}, "mean_frequency_cm-1": 157, "mean_frequency_by_element_cm-1": {"Mg": 195, "Zn": 137}, "debye_temperature_of_the_mean_frequency_K": 300, "widest_gap_cm-1": 0, "zero_point_energy_meV_per_atom": 29.1, "vibrational_free_energy_meV_per_atom": {"50 K": 29, "100 K": 25, "200 K": 5, "298 K": -25, "600 K": -162, "1000 K": -403}, "vibrational_entropy_J_per_K_mol_atoms": {"50 K": 3.1, "100 K": 11.4, "200 K": 25.2, "298 K": 34.4, "600 K": 51.3, "1000 K": 64.0}, "isochoric_heat_capacity_J_per_K_mol_atoms": {"50 K": 7.3, "100 K": 16.5, "200 K": 22.2, "298 K": 23.7, "600 K": 24.6, "1000 K": 24.8}, "isochoric_specific_heat_at_298_K_J_per_g_K": 0.458, "mean_on_site_force_constant_N_per_m": {"Mg": 57, "Zn": 83}, "rms_displacement_along_one_axis_at_298_K_Å": {"Mg": 0.104, "Zn": 0.098}, "rms_displacement_along_one_axis_at_0_K_Å": {"Mg": 0.062, "Zn": 0.047}, "rms_displacement_by_axis_at_298_K_Å": {"Mg": {"c": 0.105, "perpendicular to c": 0.103}, "Zn": {"c": 0.099, "perpendicular to c": 0.098}}}, "measured": ["Measured: heat capacity 74.6 J/(mol K) (298 K).", "Measured: heat capacity 74.1 J/(mol K) (298 K)."], "ground_state": {"method": "r²SCAN", "program": "dft", "energy_above_hull_meV_per_atom": 0, "magnetic_order": "none"}, "notes_on_the_results": {"notes": ["The zone's boundary is listed only where a wave doubles the cell. The softest mode there has 88% of its kinetic energy on Zn and 12% on Mg, and moves the atoms mostly perpendicular to c. Zn moves furthest.", "The spectrum has no gap wider than 6 cm⁻¹."]}, "run_times": {"this_property": ["r²SCAN single point (12 atoms, 648 k-points): 20 s on 4 vCPUs (AMD EPYC).", "r²SCAN single point, 39 runs: from 29 s (12 atoms, 648 k-points) to 8.7 min (72 atoms, 108 k-points) on 16 vCPUs (AMD EPYC), summing to 1.9 h.", "phonopy, phonon spectrum and thermal properties from given force constants (12 atoms): 2 s on 4 vCPUs (AMD EPYC).", "phonopy, phonon density of states from given force constants (12 atoms): 2 s on 4 vCPUs (AMD EPYC).", "phonopy, phonon dispersion from given force constants (12 atoms): 2 s on 4 vCPUs (AMD EPYC).", "Together these used 30 vCPU-hours."]}}